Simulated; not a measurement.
{"formula": "Ru2PdAl3", "space_group": "P4/mmm", "property": "optical response and colour of a metal", "method": {"name": "r²SCAN", "program": "dft", "known_error": "In our tests on 21 metals, its reflectance near 633 nm missed the measured one by 4 percentage points in the median, but by 19 to 28 in copper, TiN and AuAl₂, and in an earlier test by 38 in VN."}, "notes": ["The spectrum is that of independent particles, without local fields or spin–orbit coupling. The free electrons' damping isn't calculated, but taken as 0.1 eV. The transitions between bands are smeared by 0.1 eV, and their lifetimes, which would smooth peaks and dips, are left out.", "A reflectance is a flat surface's at normal incidence, and the colour is that of its mirror reflection in daylight. They and ε are means over polarisations. The film is free-standing and has that mean ε, and the sunlight is AM1.5G. The sphere is far smaller than the wavelength, and a value for a range is a mean over photon energy. The dip is the lowest clear local minimum from 390 to 750 nm, and its place is only rough.", "The lowest plasmon is taken as the first energy at which ε₁ rises through zero with an ε₂ under 2, or under 5 if that zero is sharp. The strongest peak of energy loss can lie far higher. Over 8 eV ε₁ often grazes zero, so the plasmon can be many eV wide, and another zero could have counted. Its energy hasn't been tested against measurement."], "values": {"unscreened_plasma_energy_of_free_electrons_eV": 5.43, "least_unscreened_plasma_energy_over_polarisations_eV": 3.95, "polarisation_of_plasmon_and_onset": "across c", "lowest_plasmon_eV": 20.45, "interband_onset_eV": null, "reflectance_percent": {"450 nm": 41, "550 nm": 40, "633 nm": 36, "650 nm": 37}, "permittivity_at_633_nm": {"ε1": 2.3, "ε2": 9.1}, "dip_in_reflectance": {"wavelength_nm": 640, "reflectance_percent": 36}, "interband_ε2": {"0.5 eV": 42, "0.75 eV": 40, "1 eV": 23, "1.25 eV": 12, "1.5 eV": 8.2, "2 eV": 9.1, "3 eV": 11, "5 eV": 5.6}, "colour_CIELAB": {"L*": 69, "a*": -3, "b*": -2, "C*": 4}, "sunlight_absorbed_by_an_opaque_piece_percent": 43, "daylight_through_a_10_nm_film_percent": 37, "width_of_hyperbolic_range_eV": 0.0, "absorption_of_a_small_sphere_in_water_um2_per_um3": {"400 to 700 nm": 19, "700 to 1350 nm": 9.8}, "mean_interband_ε2_from_800_to_2500_nm": 24}, "structure": {"cell": {"a": 3.017, "c": 8.922}, "sites": [["Ru", "2g", 0, 0, 0.3323], ["Pd", "1a", 0, 0, 0], ["Al", "1d", 0.5, 0.5, 0.5], ["Al", "2h", 0.5, 0.5, 0.1813]], "relaxed_in": "r²SCAN", "starting_structure": "a calculated one from the Open Quantum Materials Database"}, "ground_state": {"method": "r²SCAN", "program": "dft", "energy_above_hull_meV_per_atom": 37, "magnetic_order": "none"}, "notes_on_the_results": {"notes": ["The DFT code found the electrons' ground state again for the spectrum, with its own PAW datasets, at the structure that an earlier build had relaxed. The spectrum's ε₁ includes, at each photon energy, the part from the empty bands above those that are summed, and from the atoms' cores where their datasets allow that.", "The free electrons' plasma energy is 5.43 eV (6.0 across c and 3.9 along c). The plasmon is given for light polarised across c, where the crystal conducts best. That polarisation's ε₁ first rises through zero at 1.83 eV, but with an ε₂ of 7.4 that is too damped to count as a plasmon. The lowest zero that is sharp, or has little loss, is the plasmon at 20.45 eV.", "Up to 8 eV, the mean ε₂ of the transitions between bands has local peaks of 12 at 2.4 eV and 8.2 at 7.2 eV. For light polarised across c, the ε₂ of the transitions between bands is already over 1 at 0.3 eV, the lowest energy that is looked at, so no onset is given. A clear window, in which it stays under 1 just above the plasmon, is looked for only where the plasmon lies under 5 eV.", "At 633 nm, depending on the polarisation, it reflects 36% across c and 38% along c, a contrast of 3 points by the unrounded values.", "Between 0.5 and 5 eV, a small sphere of it in water absorbs with its most prominent peak at 1.70 eV, where its cross-section for each volume is 24 μm² per μm³ and ε is −3.3 + 6.7i for the polarisation that absorbs most. By 5 eV that cross-section has risen further, to 49. The sphere's plasmon needs ε₁ near −3.5 and a small ε₂.", "From 7.76 eV to 7.98 eV, ε₁ is negative for one polarisation and positive for another, and that is the widest of several such stretches. But to count as hyperbolic it has to be larger in size than ε₂ in both, and no such range is 0.05 eV wide. Within that stretch it comes nearest at 7.88 eV, where ε is 1.5 + 6.2i across c and −0.34 + 7.3i along c.", "ε₁ only grazes zero at the plasmon of 20.45 eV, so a small change in ε₁ would remove that crossing. At energies just above the plasmon it stays under 0.05, and it turns negative again at 20.98 eV. Its widest positive stretch after that is from 22.25 eV to the spectrum's end, at 24.00 eV.", "The remaining notes are on the crystal's structure and ground state.", "The crystal lies 37 meV per atom above another structure of this formula, one built by analogy with a form of LiRu₂Al₃, in space group Cmmm."]}, "run_times": {"this_property": ["r²SCAN single point with independent-particle optics (6 atoms, 726 k-points, 42 empty bands, k·p interpolation between 363 of the k-points): 65 s on 16 vCPUs (Intel Xeon)."]}}